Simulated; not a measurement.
{"formula": "SrZn5", "space_group": "P6/mmm", "property": "optical response and colour of a metal", "method": {"name": "r²SCAN", "program": "dft", "known_error": "In our tests on 21 metals, its reflectance near 633 nm missed the measured one by 4 percentage points in the median, but by 19 to 28 in copper, TiN and AuAl₂, and in an earlier test by 38 in VN."}, "notes": ["The spectrum is that of independent particles, without local fields or spin–orbit coupling. The free electrons' damping isn't calculated, but taken as 0.1 eV. The transitions between bands are smeared by 0.1 eV, and their lifetimes, which would smooth peaks and dips, are left out.", "A reflectance is a flat surface's at normal incidence, and the colour is that of its mirror reflection in daylight. They and ε are means over polarisations. The film is free-standing and has that mean ε, and the sunlight is AM1.5G. The sphere is far smaller than the wavelength, and a value for a range is a mean over photon energy.", "The lowest plasmon is taken as the first energy at which ε₁ rises through zero with an ε₂ under 2, or under 5 if that zero is sharp. The strongest peak of energy loss can lie far higher. Over 8 eV ε₁ often grazes zero, so the plasmon can be many eV wide, and another zero could have counted. Its energy hasn't been tested against measurement.", "The remaining notes are on the crystal's structure and ground state.", "A real form can lie above another if it is made at high pressure or temperature. DFT can also misrank two forms, as r²SCAN puts rutile above anatase, and hcp Co above bcc."], "structure": {"cell": {"a": 5.476, "c": 4.2}, "sites": [["Sr", "1a", 0, 0, 0], ["Zn", "2c", "1/3", "2/3", 0], ["Zn", "3g", 0.5, 0, 0.5]], "relaxed_in": "r²SCAN", "starting_structure": "a calculated one from the Materials Project"}, "values": {"unscreened_plasma_energy_of_free_electrons_eV": 6.05, "least_unscreened_plasma_energy_over_polarisations_eV": 5.66, "polarisation_of_plasmon_and_onset": "along c", "lowest_plasmon_eV": 11.6, "interband_onset_eV": null, "reflectance_percent": {"450 nm": 67, "550 nm": 65, "633 nm": 61, "650 nm": 61}, "permittivity_at_633_nm": {"ε1": -5.0, "ε2": 25}, "interband_ε2": {"0.5 eV": 91, "0.75 eV": 22, "1 eV": 16, "1.25 eV": 16, "1.5 eV": 22, "2 eV": 24, "3 eV": 12, "5 eV": 4.7}, "plasmonic_quality_−ε1/ε2_at_633_nm": 0.2, "colour_CIELAB": {"L*": 84, "a*": -3, "b*": -3, "C*": 4}, "sunlight_absorbed_by_an_opaque_piece_percent": 32, "daylight_through_a_10_nm_film_percent": 16, "width_of_hyperbolic_range_eV": 0.0, "absorption_of_a_small_sphere_in_water_um2_per_um3": {"400 to 700 nm": 12, "700 to 1350 nm": 5.6}, "mean_interband_ε2_from_800_to_2500_nm": 25}, "ground_state": {"method": "r²SCAN", "program": "dft", "energy_above_hull_meV_per_atom": 27, "magnetic_order": "none"}, "notes_on_the_results": {"notes": ["The free electrons' plasma energy is 6.05 eV (5.7 across c and 6.8 along c). The plasmon is given for light polarised along c, where the crystal conducts best. That polarisation's ε₁ first rises through zero at 1.42 eV, but with an ε₂ of 19 that is too damped to count as a plasmon. The lowest zero that is sharp, or has little loss, is the plasmon at 11.60 eV.", "Up to 8 eV, the mean ε₂ of the transitions between bands has a local peak of 26 at 2.2 eV. For light polarised along c, the ε₂ of the transitions between bands is already over 1 at 0.3 eV, the lowest energy that is looked at, so no onset is given. A clear window, in which it stays under 1 just above the plasmon, is looked for only where the plasmon lies under 5 eV.", "At 633 nm, depending on the polarisation, it reflects 58% across c and 66% along c, a contrast of 9 points by the unrounded values.", "The absorption of a small sphere of it in water has no strong, clear peak between 0.5 and 5 eV, but rises to 106 μm² per μm³ by 5 eV. The sphere's plasmon needs ε₁ near −3.5 and a small ε₂.", "From 1.43 eV to 1.65 eV, ε₁ is negative for one polarisation and positive for another. But to count as hyperbolic it has to be larger in size than ε₂ in both, and no such range is 0.05 eV wide. Within that stretch it comes nearest at 1.52 eV, where ε is −4.9 + 22i across c and 2.3 + 25i along c.", "The remaining notes are on the crystal's structure and ground state.", "The crystal lies 27 meV per atom above another structure of this formula, a measured one (COD 2310336) in space group Pnma."]}, "run_times": {"this_property": ["r²SCAN single point with independent-particle optics (6 atoms, 640 k-points, 38 empty bands): 14 min on 4 vCPUs (Intel Xeon 6975P-C)."]}}